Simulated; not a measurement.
{"formula": "InAl11O17", "space_group": "P6_3/mmc", "property": "Seebeck coefficient against doping and temperature", "of": {"carriers": "holes"}, "method": {"name": "Boltzmann equation at a constant relaxation time, on HSE06's bands with spin–orbit coupling, as our own script fitted them to its levels and r²SCAN's", "program": "The DFT code and BoltzTraP2 26.3.1", "known_error": "In our only tests with gaps over 1 eV in r²SCAN, on three oxides and TiCoSb, whose gaps reach 2.2 eV, it fell short of all 14 measured coefficients, typically by a third."}, "notes": ["BoltzTraP2 interpolated the bands from 29 k-points that symmetry leaves distinct, and misses further points near the edges by about 1 meV.", "Each mass is that of one parabolic band with as many holes and the same conductivity or Seebeck coefficient.", "While one sign of carrier conducts, the coefficient depends on how the relaxation time changes with energy, and not on its length. The second set of values has scattering in proportion to the density of states, which in doped crystals missed measurements by more, nearly always falling short, and sometimes had the wrong sign.", "The highest power factor is sought among the dopings of 10¹⁷ to 10²¹ per cm³ that give the coefficient the carriers' own sign, and leave the Fermi level within 0.5 eV of the gap.", "Doping only moves the Fermi level in the static crystal's bands, which is crude at 10²¹ per cm³. Phonon drag and polarons are left out, and whether the crystal can be so doped or so heated isn't calculated.", "The remaining notes are on the crystal's structure and ground state.", "The gap in r²SCAN is typically 20 to 30% too narrow, by our tests."], "caution": "Some of these results are doubtful; see the notes after them.", "structure": {"cell": {"a": 5.597, "c": 22.855}, "sites": [["In", "2c", "1/3", "2/3", 0.25], ["Al", "2a", 0, 0, 0], ["Al", "4f", "1/3", "2/3", 0.5247], ["Al", "4f", "1/3", "2/3", 0.6752], ["Al", "12k", 0.1673, 0.3346, 0.1053], ["O", "2d", "1/3", "2/3", 0.75], ["O", "4e", 0, 0, 0.1396], ["O", "4f", "1/3", "2/3", 0.0548], ["O", "12k", 0.157, 0.314, 0.5491], ["O", "12k", 0.4985, 0.997, 0.1436]], "relaxed_in": "r²SCAN", "starting_structure": "a calculated one from the Materials Project"}, "values": {"net_doping_per_cm3": [1e+18, 1e+19, 1e+20, 1e+21], "seebeck_coefficient_microvolt_per_K": {"300 K": [710, 511, 313, 118], "600 K": [753, 554, 355, 152], "900 K": [767, 569, 370, 164]}, "seebeck_coefficient_with_scattering_by_density_of_states_microvolt_per_K": {"300 K": [704, 506, 310, 138], "600 K": [783, 585, 387, 192], "900 K": [806, 607, 409, 206]}, "seebeck_coefficient_by_axis_microvolt_per_K": {"a": {"300 K": [710, 511, 313, 118], "600 K": [753, 554, 355, 152], "900 K": [767, 568, 369, 163]}, "c": {"300 K": [726, 528, 329, 111], "600 K": [756, 558, 358, 154], "900 K": [794, 596, 397, 202]}}, "conductivity_over_relaxation_time_1e18_per_ohm_m_s": {"300 K": [0.0066, 0.066, 0.65, 6.0], "600 K": [0.0057, 0.057, 0.56, 5.3], "900 K": [0.0051, 0.051, 0.5, 4.7]}, "conductivity_over_relaxation_time_by_axis_1e18_per_ohm_m_s": {"a": {"300 K": [0.0097, 0.097, 0.97, 8.9], "600 K": [0.0084, 0.084, 0.83, 7.8], "900 K": [0.0075, 0.075, 0.74, 7.0]}, "c": {"300 K": [0.00029, 0.0029, 0.03, 0.31], "600 K": [0.00026, 0.0026, 0.026, 0.24], "900 K": [0.00025, 0.0025, 0.025, 0.24]}}, "fermi_level_below_the_valence_band_top_eV": {"300 K": [-0.16, -0.1, -0.04, 0.04], "600 K": [-0.36, -0.24, -0.12, 0.02], "900 K": [-0.57, -0.39, -0.21, -0.01]}, "conductivity_mass_in_electron_masses": {"300 K": [4.3, 4.3, 4.3, 4.7], "600 K": [5.0, 5.0, 5.0, 5.3], "900 K": [5.6, 5.6, 5.6, 6.0]}, "seebeck_mass_in_electron_masses": {"300 K": [5.3, 5.3, 5.3, 4.4], "600 K": [3.7, 3.7, 3.7, 3.1], "900 K": [2.8, 2.8, 2.7, 2.3]}, "highest_power_factor_over_relaxation_time_1e10_W_per_m_K2_s": {"300 K": 9.8, "600 K": 13, "900 K": 13}, "doping_at_that_power_factor_per_cm3": {"300 K": 5e+20, "600 K": 7e+20, "900 K": 7e+20}, "seebeck_coefficient_at_that_power_factor_microvolt_per_K": {"300 K": 176, "600 K": 190, "900 K": 196}, "gap_of_these_bands_eV": 4.72}, "ground_state": {"method": "r²SCAN", "program": "dft", "energy_above_hull_meV_per_atom": 38, "magnetic_order": "none"}, "notes_on_the_results": {"notes": ["The bands are r²SCAN's, corrected by a fit to HSE06's own levels at 31 k-points. Near the edges the fit misses a point that is left out of it by about 1 meV, on average.", "The bands have a gap of 4.72 eV, against a gap of 4.05 eV in r²SCAN with spin–orbit coupling.", "Within 0.3 eV of their top, the valence bands have maxima at K (2 valleys) and at H (2 valleys). Valleys with a barrier of under 15 meV between them count as one.", "The values without an axis are for grains of all orientations side by side. It can conduct under 5% as well along c as it does at best, so the coefficient there is of little use."]}, "run_times": {"this_property": ["r²SCAN+SOC single point with band energies, 3 runs (58 atoms, 16 k-points): from 24 s (bands at 3 k-points) to 2.5 min (bands at 41 k-points) on 16 vCPUs, summing to 3.3 min.", "Gaussian-process model of a hybrid's correction to the bands, 3 runs: 1 to 2 s each on 4 vCPUs (AMD EPYC), summing to 4 s.", "HSE06+SOC single point with band energies, 5 runs (58 atoms, 9 k-points, light settings): from 7.6 min to 16 min (both of those: bands at 6 k-points) on 8 vCPUs (Intel Xeon), summing to 55 min.", "BoltzTraP2, band interpolation and Boltzmann transport (58 atoms, 6 bands, 29 irreducible k-points): 4 s on 4 vCPUs (AMD EPYC).", "BoltzTraP2, band interpolation and search for valleys (58 atoms, 6 bands, 29 irreducible k-points): 2 s on 4 vCPUs (AMD EPYC).", "Together these used 8.2 vCPU-hours."]}}